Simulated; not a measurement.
{"series": "Knocking Br, kicked with any ligands of its own, off bare Ge(100), with buckled dimers (p(2×2)), along the normal, after a modification (6 in the cell, or 4.7 per nm²)", "what_changes": "the modifier, and with it the site", "about": "These values are gathered from the members' own records, and the series may have further members that aren't given here. A pair of members is compared in the methods that have both. The methods disagree on it if two put it in opposite orders, each by more than any stated margin, and it's otherwise too close to tell if one is within that margin. Signs are counted likewise. A percentage is null where the mean size is within the margin. Agreement between methods doesn't show that they're right.", "quantities": [{"quantity": "the least kick that takes it off, in eV", "methods_and_checks": ["Molecular dynamics in r²SCAN in VASP, on few k-points, with each threshold found to within 3%. Where surfaces are compared, each has one site, chosen for its few bonds to the host, and beside a foreign atom if any is. It needn't be the easiest site. A group's atoms all get the same velocity, and the threshold for a recoil of just one of them could be quite different. A sample was searched again in other functionals. Three thresholds in r²SCAN were checked against electron-beam damage. A threshold's largest part is the energy to free an atom, which was checked by 24 elements' cohesive energies, without zero-point or spin–orbit terms. In r²SCAN those are a mean of 0.36 eV (6%) off, and the differences between elements 0.51 eV (25%), of which 94% have the right sign. The three thresholds meet the marks that were set beforehand, but those differences miss theirs, of 20%, so a comparison between elemental solids is rough."], "members": [{"member": "added Br: Br from atom 76, with 1 bond to Ge", "r²SCAN": 3.59}, {"member": "added HBr: Br from atom 77, with 1 bond to Ge", "r²SCAN": 3.9}]}, {"quantity": "the frozen removal energy, in eV", "methods_and_checks": ["In VASP, on few k-points. The energy to take the kicked atoms far away with every atom frozen, theirs and the slab's, as single points on the r²SCAN structure. The slab and the free atoms are each neutral, and each the lowest that a few starting spins led to. The other methods start from r²SCAN's electronic states, and only rVV10 has long-range dispersion. Nothing relaxes, so it's more than a desorption energy. It can't be measured."], "members": [{"member": "added Br: Br from atom 76, with 1 bond to Ge", "r²SCAN": 3.05, "r²SCAN+rVV10": 3.19, "PBEsol": 3.23, "RPBE": 2.68, "HSE06": 2.99}, {"member": "added HBr: Br from atom 77, with 1 bond to Ge", "r²SCAN": 3.3, "r²SCAN+rVV10": 3.44, "PBEsol": 3.51, "RPBE": 2.93, "HSE06": 3.23}], "agreement": {"margin": 0.1, "all methods": {"on_each_member's_sign": {"agree": 2, "disagree": 0}, "on_each_pair's_order": {"agree": 1, "disagree": 0}}, "r²SCAN+rVV10 against r²SCAN": {"on_each_member's_sign": {"agree": 2, "disagree": 0}, "on_each_pair's_order": {"agree": 1, "disagree": 0}, "mean_difference": 0.14, "mean_absolute_difference_as_percent_of_the_mean_size": 4.4, "mean_absolute_difference_in_changes_between_members_as_percent_of_their_mean_size": 0.0}, "PBEsol against r²SCAN": {"on_each_member's_sign": {"agree": 2, "disagree": 0}, "on_each_pair's_order": {"agree": 1, "disagree": 0}, "mean_difference": 0.195, "mean_absolute_difference_as_percent_of_the_mean_size": 6.1, "mean_absolute_difference_in_changes_between_members_as_percent_of_their_mean_size": 12.0}, "RPBE against r²SCAN": {"on_each_member's_sign": {"agree": 2, "disagree": 0}, "on_each_pair's_order": {"agree": 1, "disagree": 0}, "mean_difference": -0.37, "mean_absolute_difference_as_percent_of_the_mean_size": 11.7, "mean_absolute_difference_in_changes_between_members_as_percent_of_their_mean_size": 0.0}, "HSE06 against r²SCAN": {"on_each_member's_sign": {"agree": 2, "disagree": 0}, "on_each_pair's_order": {"agree": 1, "disagree": 0}, "mean_difference": -0.065, "mean_absolute_difference_as_percent_of_the_mean_size": 2.0, "mean_absolute_difference_in_changes_between_members_as_percent_of_their_mean_size": 4.0}}}]}